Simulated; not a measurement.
{"formula": "FeAl4", "space_group": "C2/c", "property": "electric field gradients and quadrupole couplings", "method": {"name": "r²SCAN", "program": "dft", "known_error": "In our tests on 74 crystals, none a known magnet or with a U, 83 quadrupole couplings lay typically 10% from the measured ones, but small ones can be far off, and in four salts with nearly degenerate d orbitals Fe's Mössbauer splittings were mostly 1.6 to 3 times too large."}, "notes": ["The gradients are for atoms at rest. Vzz is the tensor's principal value of largest size. A coupling is the size of eQVzz/h, for the isotope's tabulated quadrupole moment Q (Stone, IAEA, INDC(NDS)-0833, 2021). A site's number counts its element's sites in the structure's order.", "The gradients are those of the magnetic state, whose order, uneven filling of the orbitals or slight distortion can give a site a gradient or an asymmetry that the structure's symmetry forbids. Where it makes a site's atoms differ, the largest is given. An NQR line leaves out the hyperfine field of that order, which would split it.", "The remaining notes are on the crystal's structure and ground state.", "r²SCAN puts the magnetic metals Cr, Fe and Co too low in energy beside many of their compounds, so one that has been made can seem unstable, most of all where that element is among its competing phases.", "r²SCAN can give a metal moments that are too large, or that the real one lacks, and can choose the wrong order."], "caution": "Some of these results are doubtful; see the notes after them.", "structure": {"cell": {"a": 13.199, "b": 11.289, "c": 8.679, "beta": 127.97}, "sites": [["Fe", "4e", 0, 0.2176, 0.25], ["Fe", "8f", 0.2103, 0.4285, 0.842], ["Al", "4c", 0.25, 0.25, 0], ["Al", "4e", 0, 0.6157, 0.25], ["Al", "8f", 0.1131, 0.0571, 0.4613], ["Al", "8f", 0.1109, 0.2918, 0.5793], ["Al", "8f", 0.1212, 0.1595, 0.1441], ["Al", "8f", 0.1187, 0.3823, 0.281], ["Al", "8f", 0.2182, 0.4705, 0.1132]], "relaxed_in": "r²SCAN", "starting_structure": "a calculated one from the Alexandria database"}, "values": {"sites": {"Fe1": {"Vzz_1e21_V_per_m2": 3.32, "asymmetry": 0.22}, "Fe2": {"Vzz_1e21_V_per_m2": 2.5, "asymmetry": 0.57}, "Al1": {"Vzz_1e21_V_per_m2": -6.83, "asymmetry": 0.23, "Vzz_axis": "towards a neighbouring Fe", "isotope": "27Al", "quadrupole_coupling_size_MHz": 24.2, "highest_NQR_line_MHz": 7.19}, "Al2": {"Vzz_1e21_V_per_m2": -5.42, "asymmetry": 0.02, "Vzz_axis": "at 12° to its shortest bond (to Fe)", "isotope": "27Al", "quadrupole_coupling_size_MHz": 19.2, "highest_NQR_line_MHz": 5.76}, "Al3": {"Vzz_1e21_V_per_m2": -5.9, "asymmetry": 0.2, "Vzz_axis": "towards a neighbouring Fe", "isotope": "27Al", "quadrupole_coupling_size_MHz": 20.9, "highest_NQR_line_MHz": 6.22}, "Al4": {"Vzz_1e21_V_per_m2": -5.43, "asymmetry": 0.1, "Vzz_axis": "towards a neighbouring Fe", "isotope": "27Al", "quadrupole_coupling_size_MHz": 19.2, "highest_NQR_line_MHz": 5.76}, "Al5": {"Vzz_1e21_V_per_m2": -5.63, "asymmetry": 0.08, "Vzz_axis": "towards a neighbouring Fe", "isotope": "27Al", "quadrupole_coupling_size_MHz": 20.0, "highest_NQR_line_MHz": 5.98}, "Al6": {"Vzz_1e21_V_per_m2": -6.12, "asymmetry": 0.4, "Vzz_axis": "towards a neighbouring Fe", "isotope": "27Al", "quadrupole_coupling_size_MHz": 21.7, "highest_NQR_line_MHz": 6.32}, "Al7": {"Vzz_1e21_V_per_m2": -6.14, "asymmetry": 0.28, "Vzz_axis": "towards a neighbouring Fe", "isotope": "27Al", "quadrupole_coupling_size_MHz": 21.8, "highest_NQR_line_MHz": 6.44}}}, "ground_state": {"method": "r²SCAN", "program": "dft", "energy_above_hull_meV_per_atom": 104, "magnetic_order": "ferromagnetic"}, "notes_on_the_results": {"notes": ["By Löwdin's projections, Al1's p orbital along the axis of Vzz holds 0.86 electrons, and the two across it 0.59 each on average; Al6's p orbital along the axis of Vzz holds 0.86 electrons, and the two across it 0.61 each on average; Al7's p orbital along the axis of Vzz holds 0.87 electrons, and the two across it 0.62 each on average. These counts move charge from anions to cations, so they compare only between sites with like neighbours, and to about 0.03 electron. In our tests such counts followed large changes of a gradient, but not always those of about 10%.", "At Fe1 and Fe2, a coarser mesh of k-points may change the gradient by up to a quarter, or by 0.04 × 10²¹ V/m² where it is small."]}, "run_times": {"this_property": ["r²SCAN single point with electric field gradients, 2 runs (30 atoms, spin-polarised): 69 s (120 k-points) and 2.0 min (224 k-points) on 16 vCPUs (AMD EPYC).", "r²SCAN single point (30 atoms, 180 k-points, spin-polarised): 1.8 min on 16 vCPUs (AMD EPYC).", "Together these used 80 vCPU-minutes."]}}